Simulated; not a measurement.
{"formula": "BaSm2CuO5", "space_group": "Pnma", "property": "magnetic ground state among collinear orders", "method": {"name": "r²SCAN+U (U = 3 eV on Cu)", "program": "our DFT code", "known_error": "It can choose the wrong order, or give one to a crystal that really has none, and on three antiferromagnets of divalent Cu in our tests, r²SCAN with a U made the strongest coupling 1.3 to 1.9 times the measured one. Its competing phases and elements may have used any of our builds. Put on one zero, their energies agreed within 0.13 meV per atom in nine of ten, but about one magnetic run in fifty ended in another state."}, "notes": ["The moments are spins alone, and a site's is that within a sphere whose radius is about 0.4 of its atom's shortest bond.", "A label such as O2 counts that element's sites, in the structure's order.", "Sm is calculated as trivalent, with its 4f electrons held in the core, so their moment and levels are left out. Its PAW file is pslibrary's, regenerated with an added f projector that was set by agreement with VASP.", "Sm's empty 4f level may really lie below the conduction band, and narrow the gap.", "In our tests on ten oxides and oxychlorides of divalent Cu, the gap in r²SCAN with a U missed measured ones by 0.4 eV on average, and was from 1.0 too narrow to 0.4 too wide."], "caution": "Some of these results are doubtful; see the notes after them.", "structure": {"cell": {"a": 12.379, "b": 5.76, "c": 7.295}, "sites": [["Ba", "4c", 0.0936, 0.25, 0.0685], ["Sm", "4c", 0.2116, 0.25, 0.6134], ["Sm", "4c", 0.4258, 0.25, 0.8951], ["Cu", "4c", 0.3398, 0.25, 0.2848], ["O", "4c", 0.402, 0.25, 0.5752], ["O", "8d", 0.0675, 0.5107, 0.6675], ["O", "8d", 0.2276, 0.0078, 0.3501]], "relaxed_in": "r²SCAN+U (U = 3 eV on Cu)", "starting_structure": "a measured one from the Crystallography Open Database"}, "values": {"magnetic_order_without_4f_moments": "antiferromagnetic", "kind_of_order_is_decided_in_this_method": true, "net_moment_without_4f_moments_μB_per_formula_unit": 0.0, "site_moments_without_4f_moments_μB": {"Cu": [0.65, -0.65], "O2": [0.08, -0.08], "O3": [0.08, -0.08]}, "list_of_orders": [{"order": "the ground state's order (spins opposed in half of the Cu–Cu pairs at 5.15 Å, half at 5.82 Å, none at 6.21 Å and all at 7.29 Å)", "energy_meV_per_magnetic_atom": -6.7}, {"order": "spins opposed in half of the Cu–Cu pairs at 5.15 Å, half at 5.82 Å, none at 6.21 Å and none at 7.29 Å", "energy_meV_per_magnetic_atom": -6.7}, {"order": "spins opposed in none of the Cu–Cu pairs at 5.15 Å, all at 5.82 Å, all at 6.21 Å and none at 7.29 Å", "energy_meV_per_magnetic_atom": -6.5}, {"order": "spins opposed in all of the Cu–Cu pairs at 5.15 Å, none at 5.82 Å, all at 6.21 Å and none at 7.29 Å", "energy_meV_per_magnetic_atom": -5.7}, {"order": "parallel spins", "energy_meV_per_magnetic_atom": 0}]}, "ground_state": {"method": "r²SCAN+U", "program": "our DFT code", "energy_above_hull_meV_per_atom": 0}, "notes_on_the_results": {"notes": ["By their coarse meshes of k-points, the list's energies can be several meV off.", "Spins are opposed in half of the Cu–Cu pairs at 5.15 Å and in all at 5.76 Å. The spins form alternating (011) layers, 4.5 Å apart.", "This is the lowest state found from 14 collinear starts. The list's distances and energies, per Cu, are from rougher runs with fewer k-points, on the structure relaxed from parallel spins. With the full k-points, and relaxed only where that promised a gain, this state lies 6.8 meV per Cu below parallel spins. Relaxing this order promised next to no gain, so its structure is the one to which the parallel start relaxed. The list leaves out further states, from −3.9 up.", "The electrons with a U may settle in several states, and this is the lowest that a search found in this cell."]}}